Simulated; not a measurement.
{"material": "amorphous Al₅₉Ge₄₁ oxide", "family": "silicate glasses and oxynitrides", "design": {"base": "Al", "second": "Ge", "second_percent": 41, "third": null, "third_percent": 0, "fourth": null, "fourth_percent": 0, "nitrogen": 0}, "nominal_atomic_percent": {"Al": 21.81, "Ge": 15.16, "O": 63.03}, "method": "One cell of this glass, which learned potentials quenched from the melt and DFT then relaxed. One cell's values scatter about the glass's. Springs kept the hot anions from pairing. So fast a quench leaves more disorder than a real glass has, and the composition may really crystallise or unmix. VASP then calculated the cells in r²SCAN+rVV10 at one k-point, without spin. A cell counts as relaxed if no force is over 0.15 eV/Å. A learned potential proposes how the ions follow a strain or a field, and directions in which it slides are pinned. That can leave one cell's modulus a fifth too high. The moduli are Voigt's averages, an upper bound. Neighbours are counted within 1.32 times the cation's usual distance to its three nearest anions, and their means are over the cations. The mean bond length averages each kind of bond's median. The formation energy is from the elements' crystals and molecules, whose runs had their own cutoff and k-meshes, with no correction. The electrons' responses are plain r²SCAN's. The spectrum is of independent electrons on a finer mesh, with the empty bands raised by HSE06's shift. Tauc's line is fitted where α is 30,000 to 200,000 per cm, and no gap is given where it ends well below the cells' lowest transitions. The index is at 633 nm, from ε∞ in a finite field, with that spectrum's dispersion.", "check_against_measurements": {"summary": "Against measurements on dense films and bulk glasses of oxides and oxynitrides, this method's mean error, and its root-mean-square error in a change, were: density 1% low and 5% (45 cases); Young's modulus 18% low and 21% (29 cases); index 1% high and 3% (34 cases); dielectric constant κ 3% low and 37% (76 cases); Tauc gap 13% low and 23% (31 cases, and 1 with no value). Over amorphous materials of all sorts, they were 1% high and 2% for 50 bond lengths, and 1% high and 13% for 53 coordination numbers. No formation energy or thermal conductivity was compared.", "properties": {"density": {"bar": "met", "least_change_taken_as_resolved": "12%"}, "Young's modulus": {"bar": "missed, with an error in a change of 21% (23% among films), against a bar of 11% and 64% for predicting no change", "least_change_taken_as_resolved": "26%"}, "refractive index": {"bar": "missed, with an error in a change of 4.1% among films, against a bar of 3.5% and 19% for predicting no change", "least_change_taken_as_resolved": "7%"}, "dielectric constant κ": {"bar": "missed, with an error in a change of 37% (45% among films), against a bar of 15% and 90% for predicting no change", "least_change_taken_as_resolved": "57%"}, "Tauc gap": {"bar": "missed, with an error in a change of 23%, against a bar of 9% and 39% for predicting no change", "least_change_taken_as_resolved": "26%"}, "mean bond length": {"bar": "missed, with an error in a change of 2.7% among films, against a bar of 2% and 22% for predicting no change", "least_change_taken_as_resolved": "4%"}, "mean coordination number": {"bar": "missed, with an error in a change of 13% (15% among films), against a bar of 10% and 69% for predicting no change", "least_change_taken_as_resolved": "17%"}}}, "atoms_in_the_cell": {"Al": 22, "Ge": 15, "O": 63}, "density_g_per_cm3": 3.759, "youngs_modulus_gpa": 108.5, "mean_coordination": 4.595, "mean_bond_length_angstrom": 1.805, "formation_energy_ev_per_atom": -2.546, "bulk_modulus_gpa": 81.836, "shear_modulus_gpa": 42.415, "failures": [], "structure_from_the_learned_potential": {"cubic_cell_side_angstrom": 10.607, "positions_angstrom": {"Al": [[5.802, 7.551, 4.797], [2.604, 3.447, 5.054], [7.82, 1.228, 1.952], [2.903, 0.781, 4.893], [7.268, 8.151, 7.814], [0.976, 1.745, 2.734], [6.955, 9.875, 5.779], [3.043, 7.752, 1.383], [10.374, 4.588, 3.765], [4.013, 10.281, 8.889], [1.668, 4.885, 0.024], [1.847, 10.435, 10.539], [0.496, 2.882, 9.318], [9.602, 0.498, 10.236], [6.683, 0.256, 8.957], [3.054, 8.301, 6.398], [1.632, 5.368, 7.465], [2.942, 7.403, 9.105], [5.144, 1.942, 6.717], [9.425, 3.408, 1.357], [0.026, 7.699, 7.717], [2.981, 6.181, 4.651]], "Ge": [[8.986, 5.638, 6.87], [6.085, 3.687, 0.665], [10.525, 2.716, 6.398], [3.145, 2.208, 0.337], [7.086, 3.444, 8.477], [5.155, 10.012, 2.794], [7.735, 1.937, 4.961], [0.498, 7.949, 0.371], [3.882, 4.956, 2.329], [7.529, 4.889, 3.937], [1.179, 10.49, 7.233], [5.649, 8.104, 10.479], [9.516, 10.076, 3.797], [8.298, 8.84, 0.999], [0.809, 7.698, 3.612]], "O": [[1.924, 7.406, 7.52], [2.587, 4.997, 6.055], [2.123, 0.035, 8.676], [3.586, 4.508, 3.989], [2.322, 5.602, 9.094], [8.477, 4.45, 8.007], [3.895, 8.643, 8.075], [0.852, 5.936, 3.6], [4.176, 7.095, 10.514], [3.489, 6.614, 2.764], [4.855, 2.494, 0.467], [9.568, 7.697, 1.263], [0.595, 3.665, 5.094], [2.82, 4.091, 1.233], [10.557, 7.463, 9.408], [7.327, 9.92, 7.616], [0.149, 3.288, 2.561], [1.48, 8.477, 2.179], [3.606, 2.151, 5.908], [6.178, 0.626, 2.107], [0.184, 9.89, 0.168], [6.485, 6.217, 3.978], [5.073, 0.814, 8.051], [6.79, 3.416, 4.492], [8.751, 7.298, 7.393], [10.375, 1.374, 8.96], [7.441, 1.856, 9.152], [2.563, 10.046, 6.1], [8.837, 4.756, 2.726], [0.623, 3.67, 7.727], [8.51, 10.055, 2.298], [2.273, 8.628, 10.411], [6.091, 9.18, 4.103], [8.819, 2.431, 6.287], [6.788, 8.041, 1.229], [8.486, 10.48, 5.142], [1.991, 7.712, 4.915], [8.155, 10.051, 10.252], [6.328, 1.034, 5.644], [2.248, 2.104, 3.889], [3.854, 10.573, 3.754], [9.384, 1.596, 0.983], [5.545, 4.853, 1.85], [8.578, 1.745, 3.471], [1.739, 1.353, 1.166], [4.229, 7.219, 5.489], [8.883, 5.197, 5.15], [6.49, 4.458, 9.787], [0.079, 6.024, 6.925], [5.533, 9.767, 9.834], [0.906, 1.297, 6.246], [10.57, 4.024, 10.592], [9.896, 8.379, 4.114], [3.503, 0.501, 10.453], [6.651, 8.126, 6.18], [6.608, 7.408, 9.191], [10.533, 9.352, 7.156], [1.553, 6.47, 0.812], [0.375, 0.309, 3.529], [4.41, 8.926, 1.633], [7.533, 2.994, 1.33], [5.94, 3.394, 7.199], [2.213, 3.044, 9.707]]}}, "structure_relaxed_by_dft": {"cubic_cell_side_angstrom": 10.594, "positions_angstrom": {"Al": [[5.785, 7.551, 4.801], [2.592, 3.443, 5.051], [7.823, 1.225, 1.94], [2.88, 0.783, 4.882], [7.261, 8.146, 7.816], [0.971, 1.743, 2.731], [6.939, 9.871, 5.786], [3.04, 7.737, 1.382], [10.354, 4.582, 3.752], [4.012, 10.267, 8.882], [1.671, 4.864, 0.026], [1.855, 10.417, 10.538], [0.493, 2.875, 9.3], [9.601, 0.492, 10.22], [6.684, 0.258, 8.955], [3.043, 8.293, 6.395], [1.626, 5.361, 7.459], [2.947, 7.382, 9.097], [5.125, 1.942, 6.706], [9.417, 3.408, 1.348], [0.023, 7.684, 7.703], [2.971, 6.17, 4.653]], "Ge": [[8.972, 5.635, 6.837], [6.094, 3.685, 0.656], [10.499, 2.717, 6.389], [3.15, 2.202, 0.347], [7.071, 3.451, 8.454], [5.149, 10.01, 2.786], [7.715, 1.931, 4.946], [0.502, 7.929, 0.371], [3.892, 4.948, 2.335], [7.508, 4.884, 3.896], [1.174, 10.487, 7.235], [5.639, 8.099, 10.492], [9.504, 10.066, 3.801], [8.292, 8.822, 1.001], [0.806, 7.686, 3.613]], "O": [[1.919, 7.394, 7.52], [2.58, 4.989, 6.052], [2.127, 0.04, 8.677], [3.578, 4.502, 3.99], [2.317, 5.589, 9.086], [8.474, 4.448, 7.989], [3.89, 8.632, 8.068], [0.862, 5.922, 3.602], [4.171, 7.07, 10.507], [3.491, 6.61, 2.763], [4.865, 2.493, 0.44], [9.565, 7.681, 1.276], [0.584, 3.66, 5.08], [2.829, 4.076, 1.234], [10.532, 7.444, 9.396], [7.337, 9.916, 7.616], [0.155, 3.289, 2.551], [1.486, 8.466, 2.178], [3.582, 2.147, 5.91], [6.177, 0.634, 2.097], [0.188, 9.871, 0.164], [6.477, 6.225, 3.979], [5.07, 0.808, 8.037], [6.774, 3.41, 4.465], [8.739, 7.295, 7.371], [10.368, 1.362, 8.932], [7.432, 1.864, 9.137], [2.563, 10.038, 6.097], [8.827, 4.756, 2.693], [0.622, 3.671, 7.718], [8.505, 10.046, 2.296], [2.275, 8.609, 10.397], [6.074, 9.18, 4.11], [8.792, 2.429, 6.282], [6.784, 8.024, 1.256], [8.465, 10.477, 5.14], [1.984, 7.708, 4.917], [8.144, 10.049, 10.247], [6.302, 1.035, 5.637], [2.245, 2.111, 3.876], [3.834, 10.571, 3.734], [9.394, 1.591, 0.977], [5.566, 4.83, 1.877], [8.578, 1.745, 3.459], [1.735, 1.338, 1.168], [4.216, 7.212, 5.49], [8.878, 5.177, 5.116], [6.474, 4.476, 9.764], [0.081, 6.018, 6.9], [5.53, 9.76, 9.826], [0.904, 1.3, 6.234], [10.551, 4.021, 10.571], [9.874, 8.362, 4.117], [3.512, 0.496, 10.45], [6.612, 8.128, 6.196], [6.62, 7.411, 9.207], [10.521, 9.336, 7.148], [1.558, 6.451, 0.813], [0.389, 0.301, 3.54], [4.41, 8.913, 1.62], [7.544, 2.984, 1.307], [5.917, 3.4, 7.182], [2.204, 3.038, 9.705]]}}, "run_times": ["melt and quench on the learned potential PET-MAD-S 1.6 (with VASP's single points, to correct its pressure), 6 runs (100 to 103 atoms): 3,358 to 7,110 s each on 4 vCPUs (AMD EPYC, Intel Xeon).", "r²SCAN+rVV10 relaxation in VASP, 6 runs (100 to 103 atoms): 318 to 709 s each on 16 vCPUs (AMD EPYC, Intel Xeon).", "r²SCAN response to a field in VASP, 4 runs (100 to 103 atoms): 975 to 1,806 s each on 16 vCPUs (AMD EPYC, Intel Xeon).", "r²SCAN+rVV10 force constants in VASP, 4 runs (100 to 103 atoms): 862 to 982 s each on 16 vCPUs (AMD EPYC, Intel Xeon).", "r²SCAN+rVV10 elastic constants in VASP, with no result: 2,014 s on 16 vCPUs (Intel Xeon).", "HSE06 levels in VASP, 4 runs (100 to 103 atoms): 139 to 210 s each on 16 vCPUs (AMD EPYC, Intel Xeon).", "r²SCAN optical spectrum in VASP, 4 runs (100 to 103 atoms): 459 to 1,032 s each on 16 vCPUs (AMD EPYC, Intel Xeon).", "r²SCAN+rVV10 elastic constants in VASP, 5 runs (100 to 103 atoms): 1,104 to 2,009 s each on 16 vCPUs (AMD EPYC, Intel Xeon)."]}